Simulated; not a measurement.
{"formula": "Ag4HgGe2S7", "space_group": "Cc", "property": "point defect", "of": {"defect": "N on S's site", "site": ["S", "4a", 0.2439, 0.1703, 0.8556]}, "method": {"name": "r²SCAN supercell at one k-point, searched from several starting structures in PBEsol, corrected for its size, and set against HSE06's band edges", "program": "VASP 6.6.1, with our DFT code for the band edges and the permittivity, and pydefect 0.10.1 for the correction", "known_error": "Twenty-four acceptors' levels were 0.26 eV from measured ones on average, and mostly too deep; formation energies were 0.5 eV off for Schottky and Frenkel pairs, nearly all in halides, and a like calculation of neutral oxygen vacancies was 0.8 eV off."}, "notes": ["N₂ is taken as no richer than at 1000 K and 1 bar, and all else is at 0 K.", "Only the nearest neighbours are listed, so longer bonds may be left out.", "The remaining notes are on the crystal's structure and ground state.", "r²SCAN puts Cu's and Ag's filled d levels too high, so such a compound's gap is typically 0.6 to 1.1 eV too narrow, and can close."], "caution": "Some of these results are doubtful; see the notes after them.", "structure": {"cell": {"a": 17.621, "b": 6.818, "c": 10.585, "beta": 92.79}, "sites": [["Ag", "4a", 0, 0.1067, 0], ["Ag", "4a", 0.0644, 0.2815, 0.3645], ["Ag", "4a", 0.2144, 0.3136, 0.0716], ["Ag", "4a", 0.2775, 0.1711, 0.4555], ["Hg", "4a", 0.4293, 0.1648, 0.186], ["Ge", "4a", 0.1385, 0.179, 0.7119], ["Ge", "4a", 0.3487, 0.3291, 0.7844], ["S", "4a", 0.0495, 0.3299, 0.8215], ["S", "4a", 0.1074, 0.1254, 0.1683], ["S", "4a", 0.1638, 0.3384, 0.5404], ["S", "4a", 0.2439, 0.1703, 0.8556], ["S", "4a", 0.3147, 0.3594, 0.2522], ["S", "4a", 0.3902, 0.1855, 0.6122], ["S", "4a", 0.4342, 0.2882, 0.9418]], "relaxed_in": "r²SCAN", "starting_structure": "a calculated one from the Materials Project"}, "values": {"host_band_gap_eV": 1.62, "stable_charges": [0, -1], "transition_levels": [{"charges": "0/-1", "above_valence_band_eV": 0.09, "below_conduction_band_eV": 1.53, "kind": "shallow acceptor"}], "formation_energy_with_fermi_level_at_valence_band_top_eV": {"0": 3.05, "-1": 3.14}, "formation_energy_with_fermi_level_in_mid_gap_eV": 2.32, "growth_for_these_energies": {"favours_the_defect": "most", "chemical_potentials_from_elements_at_0_K_eV": {"N": -1.03, "S": -0.59}, "in_equilibrium_with": ["elemental Hg", "N₂ gas at 1000 K and 1 bar", "solid Ag₂GeS₃ from our own calculations"]}}, "ground_state": {"method": "r²SCAN", "program": "our DFT code", "energy_above_hull_meV_per_atom": 3, "magnetic_order": "none"}, "notes_on_the_results": {"notes": ["Charges from +1 to −1 were calculated, in a supercell of 84 atoms whose images lie 10.6 Å apart. There, at one mean-value k-point, away from Γ, VASP relaxed ten defect structures with PBEsol, and then, with r²SCAN, the best at each charge that the defect held. A relaxation stops, often at its first step in the second functional, once it is predicted to gain under 4 meV more in the first or 8 meV in the second, and that gain is counted. One that runs out of steps may have up to 50 meV left. The size correction (after Kumagai and Oba) uses a static permittivity of 11.6 to 14.5 by axis. Of three sites it is on the one that is lowest at a charge of −1, by 0.62 and 0.66 eV in PBEsol. Its other charges were started only there, and on another site its levels may differ. Of the seven sites that S has, only three were calculated.", "Aligned by the mean electrostatic potential, HSE06's valence-band top lies 0.49 eV below r²SCAN's, and its conduction-band bottom 0.21 eV above r²SCAN's, whose gap is 0.92 eV with the supercell's settings. These values leave out spin–orbit coupling, which hardly changes the ground state's gap. Unless it is said below, a deep level stays put while those edges move, so its depth changes by that edge's shift.", "The level (0/−1) is shallow: no deeper state of its hole was found by a search that began in PBEsol, and a hydrogen-like model with a calculated band mass of 1.2 free-electron masses binds it by roughly 0.091 eV.", "At a charge of −1, it has 2 Ge at 1.86 Å and 2 Ag at 2.31 Å, where S had 2 Ge at 2.30 to 2.34 Å and 2 Ag at 2.56 to 2.61 Å, and lies 0.3 Å off the site.", "These energies put the crystal 3 meV per atom above its competing phases of other formulas, which is within the functional's error, so it is taken as level with them, which narrows the chemical potentials' range or fixes them.", "With the Fermi level at the valence-band top, the formation energy is 4.05 eV at a charge of +1. By these runs that charge is never stable, and in a larger cell the defect may not keep it."]}, "run_times": {"this_property": ["Our DFT code, HSE06 single point with band energies (28 atoms, 30 k-points, bands at 3 k-points): 9.1 min on 32 vCPUs (AMD EPYC).", "Our DFT code, r²SCAN single point with band energies (28 atoms, 30 k-points, bands at 4 k-points): 18 s on 16 vCPUs (AMD EPYC).", "Our DFT code, r²SCAN DFPT Γ-point phonons, permittivity and Born charges with their ground state (28 atoms, 45 k-points, 144-point k-mesh for the density and further k-points of its own for the field's response): 14 min on 16 vCPUs (AMD EPYC).", "Our DFT code, r²SCAN DFPT Γ-point phonons with their ground state (28 atoms, 162 k-points): 23 min on 16 vCPUs (AMD EPYC).", "pydefect, finite-size charge corrections, 9 runs: 2 to 3 s each on 4 vCPUs (AMD EPYC), summing to 24 s.", "Its runs, timed or not, include those on the perfect crystal, and any on an element, but not those behind its hull of competing phases."]}}